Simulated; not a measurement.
{"material": "amorphous SiO₂/largely crystalline HfO₂ with an oxide layer of 75% La and 25% Ac", "family": "dipole layers between amorphous silica and largely crystalline hafnia", "design": {"dopant": "Ac", "codopant": "La", "share": 75}, "added_cations_1e14_per_cm2": {"Ac": 1.81, "La": 5.44}, "method": "Learned potentials made this structure. NEP89 quenched the two films, and PET-MAD relaxed them, and then, with every mass set to 25 u, melted the middle of the stack at 5000 K, held it at 3200 K for 4.5 ps, cooled it to 1400 K in 9 ps and then to 100 K, and relaxed it. r²SCAN at 500 eV (PAW, Γ point, dipole correction) then relaxed it for up to 12 steps, towards 0.12 eV/Å. Atoms tagged 0 stayed where the potentials put them, and those tagged 2 moved as one body. The undoped stacks' and crystalline oxides' values were calculated beforehand in the DFT code, with the same PAW files. A threshold shift is the vacuum step of a blank, which is the same stack with a layer of HfO₂, less this stack's.", "check_against_measurements": "This method missed its check: for six elements, differences between mean shifts were 0.32 V off, where 0.25 was allowed and predicting no change gives 0.44. That supports a large change's direction, and not its size. The other quantities are unchecked. No measured shift was compared for Ac.", "limits": "There is no silicon channel, gate metal or fixed charge, and the layer was put at the interface by hand. The potentials have no explicit long-range electrostatics. PET-MAD's energies favour large dipoles more than r²SCAN's do, so it probably exaggerates differences between layers. The slab's free faces can set its gap. The melt's height is fixed by an assumed volume for each oxide, which the added thickness mostly repeats.", "note": "This is one small glass. Its step scatters from glass to glass by 0.6 to 1.2 V, depending on the layer, so only the mean of many is a prediction. A state's shares are as the DFT code divides it among the atoms, and another division would give other shares.", "zero_of_the_shifts": "The blank only adds HfO₂ to HfO₂, which should shift nothing, yet its vacuum step lies 0.26 ± 0.05 V from that of the stack with no layer, for an unknown cause. So the zero of these shifts is unsure by about that much, and those from the blank were mostly more negative than the measured ones.", "threshold_shift_of_all_cells_V": {"mean": -0.598, "standard_error": 0.068, "cells": 128, "mean_from_the_stack_with_no_layer": -0.333}, "r2SCAN": {"vacuum_step_hafnia_less_silica_eV": -0.828, "slab_gap_eV": 4.34, "highest_filled_state_shares": {"O": 0.9, "Si": 0.0, "Hf": 0.01, "La": 0.07, "Ac": 0.02}, "lowest_empty_state_shares": {"O": 0.4, "Si": 0.0, "Hf": 0.59, "La": 0.0, "Ac": 0.0}, "threshold_shift_V": -1.1, "largest_force_left_eV_per_angstrom": 0.108, "dopants": {"Ac": {"effective_coordination_number": 5.87, "oxygen_bond_angstrom": 2.541, "share_of_its_oxygens_on_Si": 0.3, "share_of_its_oxygens_on_Hf": 0.7}, "La": {"effective_coordination_number": 5.11, "oxygen_bond_angstrom": 2.395, "share_of_its_oxygens_on_Si": 0.5, "share_of_its_oxygens_on_Hf": 0.5}}, "Si_O_Si_bridges": 42, "oxygens_on_one_Si": 12, "O_O_bonds": 0}, "structure_from_the_learned_potentials": {"cell_angstrom": [10.5, 10.5, 30.0], "elements": "O O O O Si O O Si Si Si O O Si O O O O Si Si O O O O O Si Si O Si O O O O O Si Si Si O Si Si Si Si O O O O O O Si O O O O O O O O O O Si Si Si O O Si O O Si O O O Si O O O O O Hf O O Hf O O O O Hf O O O O O O O Hf O Hf O Hf O O Hf O O Hf Hf Hf Hf O Hf Hf O O Hf O O Hf O O O O O O Hf Hf O Hf O O O O O Hf Hf Hf O O Hf O Hf O O Hf O O O La O O La Ac O La O La O Ac O La O O O O La O O", "tags": "10110100000110001001000101100101011111111000110110010101111011101001000121111222212212211111221112221112111221121212212121112112121222221221122211111111111111111111", "positions_angstrom": [[1.084, 7.956, 12.815], [8.428, 9.501, 7.55], [1.228, 2.622, 9.733], [9.874, 7.831, 17.365], [6.46, 1.243, 6.074], [7.471, 6.579, 11.378], [7.334, 5.438, 5.791], [0.918, 10.482, 6.588], [5.293, 10.36, 8.319], [8.407, 6.592, 6.249], [3.147, 2.494, 6.157], [8.223, 4.816, 12.984], [6.666, 7.96, 11.085], [2.041, 4.934, 6.127], [6.105, 4.55, 8.041], [6.341, 0.931, 7.666], [5.331, 0.147, 9.886], [0.314, 2.493, 8.401], [7.405, 8.448, 8.246], [3.064, 7.738, 8.993], [0.814, 1.424, 7.311], [8.409, 8.034, 5.419], [5.873, 8.886, 7.857], [4.547, 5.444, 9.984], [0.693, 5.272, 6.995], [5.848, 10.141, 12.997], [5.381, 1.057, 12.147], [3.574, 0.929, 6.202], [9.287, 2.164, 8.794], [5.083, 2.837, 10.033], [3.861, 0.274, 7.678], [4.561, 9.277, 13.392], [2.281, 0.068, 5.69], [1.431, 7.892, 8.62], [8.265, 4.717, 14.588], [8.641, 5.462, 11.553], [5.248, 6.638, 15.703], [0.936, 7.149, 11.437], [8.739, 2.62, 10.292], [5.753, 5.258, 16.389], [2.504, 3.07, 13.764], [7.872, 6.982, 7.741], [10.147, 10.115, 5.64], [5.003, 0.852, 5.404], [6.848, 9.116, 12.197], [0.689, 8.014, 10.069], [0.218, 3.897, 7.66], [5.799, 1.506, 10.65], [1.632, 3.099, 12.376], [9.927, 5.966, 6.224], [1.153, 6.205, 8.223], [5.045, 7.716, 10.856], [7.592, 0.254, 5.414], [1.5, 0.621, 11.448], [3.555, 4.084, 8.168], [7.377, 1.815, 10.583], [2.552, 6.591, 11.286], [4.654, 4.108, 16.661], [0.965, 2.09, 11.264], [6.264, 4.364, 6.409], [3.793, 6.863, 10.201], [9.817, 2.184, 11.441], [10.167, 6.083, 11.547], [4.898, 4.13, 9.081], [3.004, 2.856, 18.671], [6.743, 2.852, 5.959], [3.355, 4.049, 6.542], [9.157, 3.414, 14.949], [0.94, 9.397, 7.792], [4.732, 4.597, 5.854], [8.635, 9.6, 5.941], [7.473, 8.557, 9.827], [4.574, 9.548, 22.781], [6.639, 0.406, 14.158], [0.922, 4.568, 20.407], [6.127, 7.657, 20.115], [9.801, 4.115, 19.346], [7.343, 0.802, 24.54], [2.045, 9.547, 22.574], [0.803, 2.549, 24.163], [7.342, 7.804, 24.552], [8.868, 6.01, 19.168], [7.342, 4.297, 24.546], [4.899, 4.303, 24.589], [5.755, 0.68, 17.85], [4.899, 7.797, 24.592], [4.578, 2.551, 22.776], [8.566, 7.829, 20.984], [6.021, 0.493, 19.987], [6.314, 5.627, 17.859], [3.423, 4.255, 20.895], [2.748, 9.792, 18.473], [6.048, 2.549, 24.169], [9.821, 9.548, 22.783], [4.572, 4.168, 18.81], [5.995, 4.437, 20.36], [7.015, 2.519, 20.398], [4.901, 0.801, 24.592], [7.294, 6.057, 22.591], [6.046, 9.548, 24.172], [2.763, 8.232, 15.489], [3.29, 7.869, 20.955], [9.475, 0.766, 19.11], [0.797, 6.049, 24.165], [2.116, 2.674, 20.442], [2.159, 9.492, 20.344], [0.385, 2.152, 19.623], [3.46, 7.799, 23.06], [6.042, 6.05, 24.172], [8.46, 4.202, 20.975], [0.235, 4.287, 17.596], [8.707, 7.801, 23.074], [0.216, 9.816, 19.893], [7.292, 9.55, 22.587], [7.228, 6.024, 20.434], [4.577, 6.051, 22.772], [10.155, 4.303, 24.594], [8.379, 0.819, 20.944], [2.096, 7.802, 24.538], [5.762, 2.558, 18.762], [9.823, 6.052, 22.779], [2.374, 6.057, 20.441], [7.036, 9.378, 20.513], [2.911, 0.819, 20.891], [3.463, 4.3, 23.057], [1.474, 5.919, 15.035], [10.074, 0.808, 17.244], [2.049, 2.552, 22.574], [7.098, 1.274, 16.612], [2.096, 4.296, 24.532], [0.275, 4.55, 15.712], [3.464, 0.799, 23.058], [8.71, 4.301, 23.072], [10.156, 0.8, 24.592], [9.825, 2.553, 22.78], [0.801, 9.547, 24.164], [3.46, 5.915, 18.765], [8.713, 0.8, 23.069], [2.096, 0.797, 24.528], [3.258, 1.653, 14.03], [9.813, 7.943, 19.299], [2.046, 6.056, 22.579], [10.154, 7.797, 24.596], [7.298, 2.555, 22.585], [7.555, 7.934, 16.76], [8.624, 8.966, 15.176], [8.426, 2.584, 18.965], [2.39, 10.086, 13.216], [1.966, 1.178, 16.878], [4.323, 1.087, 16.572], [3.453, 6.618, 14.019], [1.173, 7.452, 19.664], [3.818, 7.942, 17.503], [6.775, 4.559, 15.246], [8.947, 0.793, 15.084], [8.274, 9.471, 18.877], [0.306, 8.066, 15.253], [5.756, 9.175, 17.559], [8.526, 4.248, 10.457], [0.858, 10.411, 14.927], [3.637, 4.213, 13.827], [5.361, 2.292, 14.936], [1.474, 3.078, 15.065], [9.116, 5.905, 15.288]]}, "structure_after_r2SCAN": {"cell_angstrom": [10.5, 10.5, 30.0], "elements": "O O O O Si O O Si Si Si O O Si O O O O Si Si O O O O O Si Si O Si O O O O O Si Si Si O Si Si Si Si O O O O O O Si O O O O O O O O O O Si Si Si O O Si O O Si O O O Si O O O O O Hf O O Hf O O O O Hf O O O O O O O Hf O Hf O Hf O O Hf O O Hf Hf Hf Hf O Hf Hf O O Hf O O Hf O O O O O O Hf Hf O Hf O O O O O Hf Hf Hf O O Hf O Hf O O Hf O O O La O O La Ac O La O La O Ac O La O O O O La O O", "tags": "10110100000110001001000101100101011111111000110110010101111011101001000121111222212212211111221112221112111221121212212121112112121222221221122211111111111111111111", "positions_angstrom": [[1.069, 7.923, 12.803], [8.428, 9.501, 7.55], [1.23, 2.606, 9.729], [10.026, 7.703, 17.492], [6.46, 1.243, 6.074], [7.424, 6.558, 11.356], [7.334, 5.438, 5.791], [0.918, 10.482, 6.588], [5.293, 10.36, 8.319], [8.407, 6.592, 6.249], [3.147, 2.494, 6.157], [8.243, 4.837, 12.977], [6.635, 7.948, 11.073], [2.041, 4.934, 6.127], [6.105, 4.55, 8.041], [6.341, 0.931, 7.666], [5.327, 0.152, 9.88], [0.314, 2.493, 8.401], [7.405, 8.448, 8.246], [3.054, 7.745, 8.977], [0.814, 1.424, 7.311], [8.409, 8.034, 5.419], [5.873, 8.886, 7.857], [4.539, 5.446, 9.971], [0.693, 5.272, 6.995], [5.808, 10.126, 12.998], [5.374, 1.061, 12.153], [3.574, 0.929, 6.202], [9.287, 2.164, 8.794], [5.093, 2.84, 10.028], [3.861, 0.274, 7.678], [4.492, 9.304, 13.376], [2.281, 0.068, 5.69], [1.425, 7.897, 8.621], [8.162, 4.686, 14.574], [8.615, 5.457, 11.527], [5.012, 6.519, 15.717], [0.906, 7.14, 11.413], [8.729, 2.618, 10.287], [5.668, 5.176, 16.323], [2.416, 3.071, 13.81], [7.872, 6.982, 7.741], [10.147, 10.115, 5.64], [5.003, 0.852, 5.404], [6.795, 9.089, 12.197], [0.665, 8.023, 10.053], [0.218, 3.897, 7.66], [5.796, 1.505, 10.659], [1.613, 3.084, 12.383], [9.927, 5.966, 6.224], [1.153, 6.205, 8.223], [5.018, 7.722, 10.819], [7.592, 0.254, 5.414], [1.466, 0.604, 11.466], [3.555, 4.084, 8.168], [7.376, 1.795, 10.579], [2.507, 6.561, 11.233], [4.678, 3.962, 16.735], [0.954, 2.08, 11.267], [6.264, 4.364, 6.409], [3.77, 6.856, 10.185], [9.813, 2.206, 11.423], [10.135, 6.087, 11.491], [4.898, 4.13, 9.081], [3.141, 2.814, 18.802], [6.743, 2.852, 5.959], [3.355, 4.049, 6.542], [9.026, 3.374, 14.969], [0.94, 9.397, 7.792], [4.732, 4.597, 5.854], [8.635, 9.6, 5.941], [7.464, 8.552, 9.826], [4.741, 9.463, 22.934], [6.621, 0.369, 14.158], [1.105, 4.492, 20.477], [6.37, 7.547, 20.204], [9.96, 4.004, 19.463], [7.51, 0.717, 24.694], [2.212, 9.461, 22.728], [0.97, 2.463, 24.316], [7.509, 7.719, 24.706], [9.026, 5.912, 19.288], [7.509, 4.212, 24.7], [5.066, 4.217, 24.742], [5.678, 0.587, 17.976], [5.066, 7.711, 24.745], [4.745, 2.465, 22.929], [8.778, 7.73, 21.146], [6.176, 0.369, 20.118], [6.4, 5.534, 17.712], [3.609, 4.182, 21.039], [2.9, 9.782, 18.628], [6.214, 2.464, 24.323], [9.988, 9.463, 22.937], [4.736, 4.117, 18.88], [6.212, 4.398, 20.378], [7.142, 2.41, 20.521], [5.068, 0.716, 24.745], [7.461, 5.972, 22.745], [6.213, 9.463, 24.326], [2.657, 8.22, 15.505], [3.459, 7.79, 21.115], [9.632, 0.654, 19.288], [0.964, 5.964, 24.319], [2.294, 2.606, 20.57], [2.338, 9.42, 20.478], [0.565, 2.051, 19.724], [3.626, 7.714, 23.214], [6.209, 5.964, 24.326], [8.654, 4.113, 21.132], [0.26, 4.074, 17.636], [8.874, 7.715, 23.227], [0.383, 9.716, 20.06], [7.459, 9.465, 22.741], [7.462, 5.941, 20.631], [4.743, 5.966, 22.926], [10.322, 4.217, 24.747], [8.519, 0.716, 21.099], [2.263, 7.717, 24.692], [5.822, 2.435, 18.956], [9.99, 5.967, 22.933], [2.57, 5.989, 20.561], [7.215, 9.289, 20.658], [3.086, 0.749, 21.053], [3.629, 4.215, 23.211], [1.317, 5.878, 15.074], [10.091, 0.693, 17.399], [2.216, 2.466, 22.728], [6.948, 1.261, 16.708], [2.263, 4.211, 24.685], [0.138, 4.514, 15.772], [3.631, 0.714, 23.211], [8.877, 4.216, 23.226], [10.323, 0.715, 24.745], [9.992, 2.467, 22.933], [0.968, 9.461, 24.318], [3.631, 5.866, 18.876], [8.88, 0.715, 23.223], [2.263, 0.712, 24.682], [3.168, 1.658, 14.124], [10.005, 7.849, 19.42], [2.213, 5.97, 22.732], [10.32, 7.712, 24.75], [7.465, 2.47, 22.739], [7.611, 7.763, 17.041], [8.53, 8.882, 15.413], [8.553, 2.476, 19.123], [2.294, 10.101, 13.298], [1.916, 1.314, 16.983], [4.258, 0.98, 16.678], [3.294, 6.585, 14.016], [1.378, 7.38, 19.762], [3.768, 7.919, 17.488], [6.618, 4.527, 15.091], [8.871, 0.742, 15.245], [8.452, 9.343, 19.033], [0.201, 8.04, 15.286], [5.777, 9.085, 17.661], [8.487, 4.244, 10.436], [0.732, 10.381, 14.952], [3.525, 4.229, 13.896], [5.312, 2.174, 15.027], [1.326, 3.074, 15.059], [8.958, 5.849, 15.381]]}, "run_times": ["melt and quench of 2 cells with the learned potential PET-MAD, 64 runs (164 atoms): 1,995 to 6,386 s each on 4 vCPUs (AMD EPYC, Intel Xeon).", "r²SCAN relaxation, 128 runs (164 atoms): 280 to 3,078 s each on 16 vCPUs (AMD EPYC, Intel Xeon).", "HSE06 single point, 4 runs (164 atoms): 790 to 1,304 s each on 16 vCPUs (AMD EPYC, Intel Xeon)."]}